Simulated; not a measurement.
{"formula": "K2LaInBr6", "space_group": "P2_1/c", "property": "Bader charges", "method": {"name": "r²SCAN+rVV10, with Bader's analysis of the density", "program": "our DFT code", "known_error": "In our tests on over 100 crystals, our DFT code's and VASP's mean charges of an element differed by 0.01 e in the median, and by about 0.3 e at most, in perchlorates, where our DFT code's match a calculation with all the electrons."}, "notes": ["A Bader charge is not an oxidation state: in a salt it's usually smaller, and in an alloy it also counts how the atoms share the space.", "Our own script averages the atoms' charges, and gives any maximum of the density on a bond between two like atoms of a non-metal or metalloid to those atoms.", "The remaining notes are on the crystal's structure and ground state.", "The gap of a halide in r²SCAN+rVV10 is typically 25 to 35% too narrow, by our tests."], "values": {"mean_charges_e": {"K": 0.86, "La": 2.0, "In": 0.74, "Br": -0.74}, "mean_basin_volumes_Å3": {"K": 22.5, "La": 21.6, "In": 31.1, "Br": 43.7}}, "structure": {"cell": {"a": 7.638, "b": 8.539, "c": 12.956, "beta": 121.35}, "sites": [["K", "4e", 0.3034, 0.0984, 0.7591], ["La", "2a", 0, 0, 0], ["In", "2d", 0.5, 0, 0.5], ["Br", "4e", 0.0846, 0.0664, 0.2439], ["Br", "4e", 0.2361, 0.7062, 0.0812], ["Br", "4e", 0.3756, 0.1696, 0.0601]], "relaxed_in": "r²SCAN+rVV10", "starting_structure": "a calculated one from the Alexandria database"}, "ground_state": {"method": "r²SCAN+rVV10", "program": "our DFT code", "energy_above_hull_meV_per_atom": 67, "magnetic_order": "none"}, "run_times": {"this_property": ["Our DFT code, r²SCAN+rVV10 single point with Bader charges (20 atoms, 60 k-points): 43 s on 16 vCPUs (Intel Xeon)."]}}